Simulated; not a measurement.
{"formula": "Sr2BiAlSe5", "space_group": "Cmc2_1", "property": "relaxed structure and formation energy", "method": {"name": "r²SCAN+rVV10", "program": "dft", "known_error": "On compounds with a large volume per atom in our tests, it missed measured formation enthalpies by 0.06 eV per atom and volumes by 1.7% on average. Its competing phases and elements may have used one too. Put on one zero, their energies agreed within 0.13 meV per atom in nine of ten, but about one magnetic run in fifty ended in another state."}, "notes": ["A learned potential took the relaxation's first steps, and DFT finished it. No distortion of lower symmetry was looked for, except any that an order of spins or orbitals brings, so the crystal may be unstable against one.", "The values with spin–orbit coupling rest on a further run, with no atom moved. All the others leave it out. In our tests on four compounds of Pb, formation energies lay 0.12 eV per atom below measured enthalpies on average without the coupling, and 0.03 below with it.", "The hull is built from a list of measured and predicted phases of these elements, in the same method. Most of those were relaxed by a learned potential and then loosely by DFT, which in a few left the potential's cell as it was.", "Without spin–orbit coupling, which lowers free atoms of Tl, Pb, Bi and Po, the cohesive energy is too high.", "A label such as Sr1 counts that element's sites, in the structure's order.", "Our list of phases has no other structure of this formula, so none was compared.", "Without spin–orbit coupling, the gap in r²SCAN+rVV10 of a compound of Pb, Bi or Po can be far wider than the real one, as it is in PbTe and Bi₂Te₃.", "With spin–orbit coupling a gap in r²SCAN+rVV10 is usually too narrow, so it needn't be nearer the real one than the gap without."], "structure": {"cell": {"a": 4.112, "b": 18.415, "c": 12.969}, "sites": [["Sr", "4a", 0, 0.1129, 0], ["Sr", "4a", 0, 0.1247, 0.3527], ["Bi", "4a", 0, 0.2046, 0.6494], ["Al", "4a", 0, 0.4468, 0.2618], ["Se", "4a", 0, 0.0301, 0.6619], ["Se", "4a", 0, 0.2869, 0.996], ["Se", "4a", 0, 0.3215, 0.3155], ["Se", "4a", 0, 0.3527, 0.6745], ["Se", "4a", 0, 0.4931, 0.9207]], "relaxed_in": "r²SCAN+rVV10", "before_relaxation": {"source": "a calculated one from the Alexandria database", "space_group": "Cmc2_1", "cell": {"a": 4.151, "b": 18.668, "c": 13.14}, "sites": [["Sr", "4a", 0, 0.1136, 0], ["Sr", "4a", 0, 0.1229, 0.3512], ["Bi", "4a", 0, 0.2045, 0.6479], ["Al", "4a", 0, 0.4451, 0.2602], ["Se", "4a", 0, 0.0321, 0.6599], ["Se", "4a", 0, 0.2866, 0.9941], ["Se", "4a", 0, 0.3205, 0.3128], ["Se", "4a", 0, 0.3532, 0.6737], ["Se", "4a", 0, 0.4946, 0.9183]]}}, "values": {"formation_energy_eV_per_atom": -1.488, "energy_above_hull_meV_per_atom": 3, "cohesive_energy_eV_per_atom": 4.12, "band_gap_eV": 2.06, "gap_is_direct": false, "least_direct_gap_eV": 2.25, "density_g_per_cm3": 5.45, "volume_Å3_per_atom": 27.28, "magnetic_order": "none", "formation_energy_with_spin_orbit_eV_per_atom": -1.455, "band_gap_with_spin_orbit_eV": 1.52, "least_direct_gap_with_spin_orbit_eV": 1.7, "dimensions_of_bonding": 3, "is_polar": true, "nearest_neighbours_Å": {"Al–Se": 2.34, "Bi–Se": 2.75, "Sr–Se": 3.12}, "neighbours": {"Sr1": "8 Se at 3.12 to 3.38 Å", "Sr2": "8 Se (6 at 3.12 to 3.21 and 2 at 3.66 to 3.77 Å) [1 more Se at 4.37 Å]", "Bi": "6 Se at 2.75 to 3.22 Å [BiSe₆ octahedron, uneven bonds, angles 79 to 95°]", "Al": "4 Se (1 at 2.34, 1 at 2.41 and 2 at 2.47 Å) [AlSe₄ tetrahedron, angles 101 to 113°]", "Se1": "2 Al at 2.47 Å (113° apart), 1 Bi at 3.22 Å and 2 Sr at 3.37 and 3.77 Å", "Se2": "2 Bi at 2.87 Å (92° apart) and 3 Sr (1 at 3.20 and 2 at 3.21 Å)", "Se3": "1 Al at 2.41 Å, 2 Bi at 3.02 Å and 3 Sr (2 at 3.38 and 1 at 3.66 Å)", "Se4": "1 Bi at 2.75 Å and 4 Sr at 3.12 Å", "Se5": "1 Al at 2.34 Å and 4 Sr (2 at 3.12 and 2 at 3.19 Å)"}, "shortest_distances_of_other_pairs_Å": {"Bi–Al": 3.76, "Sr–Al": 3.87}, "lowest_mixture_of_other_formulas": [{"formula": "Sr4Bi6Se13", "space_group": "P2_1/m", "share_of_atoms": 0.426, "formation_energy_eV_per_atom": -1.122, "structure_is_from": "the Materials Project"}, {"formula": "SrAl2Se4", "space_group": "Cccm", "share_of_atoms": 0.389, "formation_energy_eV_per_atom": -1.468, "structure_is_from": "the Materials Project"}, {"formula": "SrSe", "space_group": "Fm-3m", "share_of_atoms": 0.185, "formation_energy_eV_per_atom": -2.388, "structure_is_from": "the Materials Project"}], "energy_above_that_mixture_meV_per_atom": 3}, "notes_on_the_results": {"notes": ["Through its 8 Se, Sr1 shares faces with 3 Sr, edges with 3 Sr, 3 Bi and 2 Al, and corners with 4 Sr, 3 Bi and 2 Al. Through its 8 Se, Sr2 shares faces with 3 Sr, edges with 3 Sr, 3 Bi and 2 Al, and corners with 4 Sr, 3 Bi and 1 Al. Through its 6 Se, Bi shares edges with 6 Sr, 2 Bi and 2 Al, and corners with 6 Sr. Through its 4 Se, Al shares edges with 4 Sr and 2 Bi, and corners with 3 Sr and 2 Al (Al–Se–Al 113°).", "The formation energy is relative to fcc Sr (ferromagnetic in r²SCAN+rVV10, unlike the real metal; the moments lower that metal by about 8 meV per Sr atom), rhombohedral Bi, fcc Al and trigonal Se.", "No moments survive from a start with parallel spins.", "The band gap is indirect, from a point near k = (0.2, 1, 0) to Γ. The least direct gap lies at a point near k = (0, 0.56, 0). Here k is in the reciprocal axes of the conventional cell."]}, "run_times": {"relaxation_and_ground_state": ["The learned potential PET-MAD, first guess at the structure, which DFT may not use (18 atoms): 11 s on 4 vCPUs (Intel Xeon).", "r²SCAN+rVV10 single point, 2 runs (18 atoms, 20 k-points): 18 s and 39 s (spin-polarised) on 4 vCPUs (AMD EPYC).", "r²SCAN+rVV10 single point (18 atoms, 80 k-points): 21 s on 16 vCPUs (AMD EPYC).", "r²SCAN+rVV10 relaxation (18 atoms, 20 k-points, 7 steps): 20 s on 16 vCPUs (AMD EPYC).", "r²SCAN+rVV10 single point with band energies, 3 runs (18 atoms, 20 k-points): from 18 s (bands at 29 k-points) to 32 s (bands at 48 k-points) on 16 vCPUs (AMD EPYC), summing to 71 s.", "r²SCAN+rVV10 single point with band energies (18 atoms, 20 k-points, bands at 4 k-points): 28 s on 4 vCPUs (AMD EPYC).", "r²SCAN+rVV10+SOC single point with band energies, 2 runs (18 atoms, 20 k-points): 37 s (with a search for the band edges over many further k-points) and 38 s (bands at 12 k-points) on 16 vCPUs.", "Together these used 56 vCPU-minutes."]}}